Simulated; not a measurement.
{"material": "rutile TiO₂ with 2 Al for Ti and 1 O vacancy in 8 formula units, in the lowest arrangement found, as a (001) film clamped to the lattice of RuO₂", "wanted": "its permittivity, soft modes and gap, as a capacitor's dielectric", "series": ["rutile TiO₂ with 2 Al for Ti and 1 O vacancy in 8 formula units, in the lowest arrangement found, as a (hkl) film clamped to the lattice of RuO₂: the film's plane changes", "rutile TiO₂ with n times 2 Al for Ti and 1 O vacancy, in the lowest arrangement found, as a (001) film clamped to the lattice of RuO₂: the share changes"], "method": "Plane-wave PAW DFT in VASP 6.6.1 (a patched build, r10), at 0 K and without spin, in a neutral periodic cell, Ti₆Al₂O₁₅. It has a cutoff of 600 eV, mostly the GW potentials, a correction for Pulay stress, and 16 k-points, moved a quarter of a step off Γ. The learned potential PET-MAD relaxed all 16 distinct arrangements of the added and missing atoms, and the film keeps the stress-free cell's. It then searched for distortions from 33 shaken starts, and PBEsol relaxed its lowest 2 minima and went on from the lowest. The arrangements had two searches, of which the second and longer favoured symmetric ones, and replaced the first only if PBEsol put it 3 meV per formula unit lower. As the cell repeats, its added Al atoms form endless sheets of sites under 4.7 Å apart. Each functional relaxed the atoms and the lattice itself, and went on downhill wherever a vibration at Γ was unstable, alone or with a strain, whose stiffness was taken from the learned potential. So only distortions with this cell's period were tried. The film is a bulk cell with no surfaces, which can stretch and shear out of its plane. Its strain is counted from the stress-free cell's lattice in the same functional, with the shear that its dopants' order gives it, and is positive in tension. The electrode gives only its lattice, which is relaxed in that functional without spin. The misfit is between the two crystals' lattices, each averaged to its ideal phase's symmetry. Force constants are by central differences: along all 66 directions in PBEsol, and along the soft and polar ones (9 in r²SCAN+rVV10 and 10 in the LDA) in the others, with PBEsol's between the rest. Optical permittivities and Born charges are by perturbation theory, which VASP doesn't have for meta-GGAs. So each permittivity that is labelled r²SCAN+rVV10 has that functional's structure and forces, but PBEsol's optical part and Born charges on that structure. For fields of 1 MV/cm, the atoms are relaxed at fixed strain under the field's forces on their zero-field Born charges, with the symmetry that the field leaves. Gaps are on a finer mesh through Γ. A hybrid's is for the r²SCAN+rVV10 structure, as PBEsol's gap there plus the hybrid's change from it on a coarse mesh. The dielectric-dependent hybrid is PBE0 with its share of exact exchange set to 1 over PBEsol's mean optical permittivity there.", "definitions": "Permittivities are relative and at fixed strain, for one domain with classical ions at 0 K, and have no part from moving walls, hopping defects or carriers. a, b and c are the conventional axes of the ideal rutile structure, as this cell deforms them. Where it shears them, values along a, b and c are along the three perpendicular directions that lie nearest to them. A mean is a third of the trace. A numerical range is for every force constant being 0.1 eV/Å² stiffer or softer, and a permittivity is given as over a value where a direction that carries a dipole is too flat to resolve. The permittivity between two fields is the change in electric displacement over the change in field, each applied to the relaxed cell. An axis's soft mode is the lowest transverse vibration that gives at least a tenth of the ions' permittivity along it, or else the one that gives most. Where several give about a tenth, a slight change in the forces can change which that is. Even with no strain, a film's plane can split equal vibrations, and so their share. A negative frequency is an imaginary one. A polar distortion is one that allows a polarisation which the ions on their ideal sites wouldn't, and may be only a dopant's off-centring. Shifts are from the nearest ideal sites, less the anions' mean shift. Their polarisation has no part from the electrons, and includes that of the atoms that move around a dopant or vacancy, which isn't ferroelectricity. Space groups hold within 0.012 Å, and coordinations are Hoppe's effective ones. A cell's framework is the bonds of the cations on Ti's sites, up to 1.3 times each one's mean length. The cell counts as its phase while it keeps most of the ideal framework's bonds, gains few others, and keeps roughly its shape, so it may be tilted, distorted, or rebuilt around a dopant.", "known_errors": ["Against measurements, where the first method is judged by marks that were set beforehand. In these checks alone, a cell with any polar distortion counts as having a 1/ε of 0, since none of the measured crystals is ferroelectric.", "1/ε of rutile, anatase, SnO₂ and GeO₂ at room temperature, in r²SCAN+rVV10, PBEsol and the LDA: 7 values are off by a mean 27%, 31% and 21%, or with signs −23%, −31% and −19% (mark 20%). That misses.", "1/ε of rutile, titanates and BaZrO₃ under 50 K, in r²SCAN+rVV10, PBEsol and the LDA: 6 values are off by a mean 32%, 49% and 31%, or with signs −27%, −49% and −2.7% (mark 20%). That misses.", "1/ε between undoped oxides or their axes, in r²SCAN+rVV10, PBEsol and the LDA: 20 changes are off by 23%, 24% and 26% of their mean size (mark 50%); the sign is right in 20, 20 and 20 of 20 (mark 80%). That passes. Scored again afterwards, with each polar cell's own permittivity: 20 changes are off by 24%, 26% and 26% of their mean size; the sign is right in 20, 19 and 20 of 20.", "1/ε with doping or alloying, in rutile, perovskites and MgO, where Al in rutile has only a sign, in r²SCAN+rVV10, PBEsol and the LDA: 7 changes are off by 132%, 122% and 136% of their mean size (mark 50%); the sign is right in 8, 5 and 7 of 10 (mark 80%). That misses. Scored again afterwards, with each polar cell's own permittivity: 7 changes are off by 62%, 72% and 63% of their mean size; the sign is right in 8, 6 and 7 of 10.", "Anatase's soft mode under strain, with no measurement on strained rutile, in r²SCAN+rVV10, PBEsol and the LDA: 3 changes are off by 113%, 121% and 62% of their mean size (mark 50%); the sign is right in 3, 3 and 3 of 3 (mark 100%). That misses.", "SrTiO₃'s permittivity between ±1 MV/cm at room temperature, from a fit that is probably extrapolated, and which of two directions in rutile a field lowers more, in r²SCAN+rVV10, PBEsol and the LDA: 1 value is off by 39%, 54% and 17%, or with signs 39%, 54% and 17% (mark 30%); the sign is right in 1, 1 and 1 of 1 (mark 100%). That misses.", "Undoped oxides' soft modes at room temperature, in r²SCAN+rVV10, PBEsol and the LDA: 11 values are off by a mean 17%, 27% and 15%, or with signs −14%, −27% and −9% (mark 15%). That misses.", "Lattice constants from rutile to RuO₂, IrO₂ and SnO₂, in r²SCAN+rVV10, PBEsol and the LDA: 6 changes are off by 10%, 17% and 16% of their mean size (mark 20%); the sign is right in 6, 6 and 6 of 6 (mark 100%). That passes.", "Undoped oxides' lattice constants at room temperature, in r²SCAN+rVV10, PBEsol and the LDA: 12 values are off by a mean 0.2%, 0.3% and 1.2%, or with signs −0.2%, −0.3% and −1.2% (mark 0.5%). That passes.", "Undoped oxides' optical permittivity, which for the first method is PBEsol's on its structure, in r²SCAN+rVV10, PBEsol and the LDA: 7 values are off by a mean 15%, 16% and 15%, or with signs 15%, 16% and 15% (mark 10%). That misses.", "Undoped oxides' gaps, mostly optical ones, in HSE06, the dielectric-dependent hybrid, r²SCAN+rVV10, PBEsol and the LDA: 18 values are off by a mean 8%, 6%, 29%, 42% and 40%, or with signs −2.6%, 3.0%, −29%, −42% and −40% (mark 10%); 11 changes are off by 38%, 20%, 38%, 48% and 43% of their mean size (mark 50%); the sign is right in 10, 11, 10, 9 and 10 of 11 (mark 80%). That passes.", "Undoped rutile TiO₂ is much too soft here. Its permittivity in r²SCAN+rVV10 is about 270 along a and 440 along c, against a measured 90 and 167 at room temperature, and 115 and 251 at 4 K (Samara and Peercy). So it probably turns polar too readily with strain or dopants. In PBEsol even the stress-free crystal distorts, by its vibration at (½, ½, ¼), which the real one doesn't.", "A ferroelectric cell's permittivity is that of one frozen domain. So a dopant or strain that makes it more polar can lower it here, and yet raise it at room temperature, by bringing the Curie point nearer. No such permittivity has a check against measurements.", "A finer k-mesh moved a soft mode's force constant by up to 0.1 eV/Å² in rutile, anatase and SrTiO₃, which is about 3% of a permittivity of 100, and 30% of one of 1,000. Equivalent axes can differ by as much. Four cases were repeated whole on finer meshes, which moved their gaps by under 1%.", "In the first 63 repeats in Quantum ESPRESSO, with other potentials, PBEsol's 1/ε differed by a median 3%. Soft crystals differed more: KTaO₃'s permittivity was about 330 here and 2,500 there, and BaO's 109 and 75.", "A doped cell is one arrangement, and not an average over them. So the arrangement, and the cell's shape, can decide the sign of a change, and of a trend with the share.", "The learned potential slightly favours polar forms. Of the first 135 cells that were searched again from another seed, two ended lower, by 1 and 4 meV per formula unit. "], "doubts": ["Some of these results are doubtful; see the notes after them."], "static_permittivity_normal_to_the_film": {"r²SCAN+rVV10": 63.6, "PBEsol": 72.2, "LDA": 63.3}, "static_permittivity_along_a_b_c": {"r²SCAN+rVV10": [31.6, 31.6, 63.7], "PBEsol": [31.4, 31.4, 72.3], "LDA": [34.1, 34.1, 63.3]}, "mean_static_permittivity": {"r²SCAN+rVV10": 42.3, "PBEsol": 45.0, "LDA": 43.9}, "principal_static_permittivities": {"r²SCAN+rVV10": [27.2, 35.5, 64.3], "PBEsol": [28.8, 33.3, 72.9], "LDA": [27.8, 40.1, 63.7]}, "optical_permittivity_along_a_b_c": {"PBEsol on the r²SCAN+rVV10 structure": [5.69, 5.69, 6.53], "PBEsol": [5.65, 5.65, 6.5], "LDA": [5.75, 5.75, 6.57]}, "normal to the film": {"static_permittivity's_numerical_range": {"r²SCAN+rVV10": [62.2, 65.1], "PBEsol": [70.3, 74.2], "LDA": [62.0, 64.8]}, "permittivity_between_fields_of_±1_MV_per_cm": {"r²SCAN+rVV10": 62.8, "PBEsol": 71.0, "LDA": 62.7}, "polarisation_gained_in_each_field_uC_per_cm2": {"r²SCAN+rVV10": [5.26, 5.69], "PBEsol": [5.83, 6.58], "LDA": [5.27, 5.64]}, "energy_stored_in_each_field_J_per_cm3": {"r²SCAN+rVV10": [2.56, 2.85], "PBEsol": [2.8, 3.3], "LDA": [2.57, 2.83]}}, "soft_mode_along_a_b_c_per_cm": {"r²SCAN+rVV10": [277, 277, 124], "PBEsol": [264, 264, 123], "LDA": [115, 115, 152]}, "its_share_of_the_ions'_permittivity": {"r²SCAN+rVV10": [0.13, 0.13, 0.11], "PBEsol": [0.12, 0.12, 0.19], "LDA": [0.12, 0.12, 0.54]}, "the_cell's_lowest_and_highest_optical_vibration_per_cm": {"PBEsol": [86, 862]}, "gap_eV": {"r²SCAN+rVV10": 2.6, "PBEsol": 2.2, "LDA": 2.18, "HSE06": 3.85, "dielectric-dependent hybrid": 3.8}, "dielectric-dependent_hybrid's_share_of_exact_exchange": 0.167, "space_group": {"r²SCAN+rVV10": "Cm, whose arrangement is itself polar", "PBEsol": "Cm, whose arrangement is itself polar", "LDA": "Cm, whose arrangement is itself polar"}, "a_b_c_A": {"r²SCAN+rVV10": [4.467, 4.467, 2.985], "PBEsol": [4.467, 4.467, 2.986], "LDA": [4.431, 4.431, 2.962]}, "angles_deg": {"r²SCAN+rVV10": [89.6, 89.6, 88.3], "PBEsol": [89.7, 89.7, 88.1], "LDA": [89.7, 89.7, 88.3]}, "volume_per_formula_unit_A3": {"r²SCAN+rVV10": 29.76, "PBEsol": 29.77, "LDA": 29.06}, "mean_polar_shift_of_Ti_along_a_b_c_A": {"r²SCAN+rVV10": [-0.031, -0.031, 0.045], "PBEsol": [-0.035, -0.035, 0.048], "LDA": [-0.027, -0.027, 0.043]}, "polarisation_of_the_ions'_shifts_by_formal_charges_uC_per_cm2": {"r²SCAN+rVV10": 11.2, "PBEsol": 12.4, "LDA": 10.5}, "as_a_film": {"normal_along_a_b_c": [0.0, 0.0, 1.0], "electrode's_a_A": {"r²SCAN+rVV10": [4.466], "PBEsol": [4.466], "LDA": [4.43]}, "strain_of_a_that_sets_the_plane_percent": {"r²SCAN+rVV10": [-1.49], "PBEsol": [-1.8], "LDA": [-1.63]}, "mean_stress_in_the_plane_GPa": {"r²SCAN+rVV10": -5.1, "PBEsol": -5.7, "LDA": -5.7}, "energy_over_the_stress-free_cell_meV_per_formula_unit": {"r²SCAN+rVV10": 13.7, "PBEsol": 18.9, "LDA": 16.5}}, "what_explains_them_in_r²SCAN+rVV10": {"by_element": {"Al": {"mean_bond_A": 1.863, "shortest_bond_A": 1.781, "coordination": 5.5, "largest_shift_A": 0.28, "mean_PBEsol_born_charge_along_a_b_c_e": [3.45, 3.45, 3.49]}, "Ti": {"mean_bond_A": 1.921, "shortest_bond_A": 1.756, "coordination": 5.4, "largest_shift_A": 0.42, "mean_PBEsol_born_charge_along_a_b_c_e": [5.34, 5.34, 6.38]}, "O": {"largest_shift_A": 0.28, "mean_PBEsol_born_charge_along_a_b_c_e": [-2.59, -2.59, -3.02]}}, "framework's_bonds": {"ideal": 45, "lost": 0, "new": 0}, "cations_on_the_sites_beside_each_anion_vacancy": ["Al Ti Ti"], "valence_edge": {"over_the_mean_potential_at_the_oxygen_cores_eV": 122.7, "elements'_shares": {"O": 0.98}}, "conduction_edge": {"over_the_mean_potential_at_the_oxygen_cores_eV": 125.31, "elements'_shares": {"Ti": 0.89, "O": 0.09}}}, "changes": {"from": "rutile TiO₂ with 2 Al for Ti and 1 O vacancy in 8 formula units, in the lowest arrangement found, as a (001) film at 0% biaxial strain", "1000 over the static permittivity normal to the film": {"r²SCAN+rVV10": 0.8, "PBEsol": 0.9, "LDA": 0.9, "methods_agree_on_the_sign": "yes"}, "1000 over the mean static permittivity": {"r²SCAN+rVV10": -0.2, "PBEsol": 0.1, "LDA": -0.3, "methods_agree_on_the_sign": "too close to tell"}, "the permittivity between fields of ±1 MV/cm normal to the film": {"r²SCAN+rVV10": -3.3, "PBEsol": -4.8, "LDA": -3.4, "methods_agree_on_the_sign": "yes"}, "the gap, in eV": {"r²SCAN+rVV10": 0.03, "PBEsol": 0.03, "LDA": 0.04, "HSE06": 0.05, "dielectric-dependent hybrid": 0.02, "methods_agree_on_the_sign": "too close to tell"}}, "r²SCAN+rVV10_structure": {"cell_A": [[4.533, 4.533, 0.034], [4.399, -4.399, 0.0], [-4.483, -0.084, -5.986]], "fractional_positions": {"Al": "0.3677 0.8674 0.7347; 0.8756 0.3957 0.7914", "Ti": "0.1054 0.6315 0.2630; 0.3215 0.2530 0.5061; 0.5833 0.1012 0.2024; 0.9835 0.9968 0.9937; 0.7403 0.7524 0.5048; 0.4726 0.4952 0.9905", "O": "0.3670 0.1725 0.7384; 0.3670 0.5658 0.7384; 0.0552 0.7530 0.5060; 0.4496 0.7523 0.5046; 0.1326 0.3207 0.2606; 0.1326 0.9399 0.2606; 0.1927 0.5011 0.0022; 0.8825 0.0826 0.7551; 0.8825 0.6725 0.7551; 0.6068 0.2558 0.5117; 0.6307 0.4253 0.2536; 0.2918 0.9892 0.9784; 0.6837 0.9920 0.9840; 0.6307 0.8283 0.2536; 0.7998 0.5057 0.0113"}}, "notes_on_the_results": {"doubts": ["Since the film keeps the shear of its dopants' order, lengths in its plane differ by up to 1.5% in r²SCAN+rVV10 from those of an unsheared film on that electrode, whose permittivity could differ by tens of percent."]}, "run_times": ["a search with the learned potential PET-MAD, 3 runs (12 to 23 atoms): 31 to 105 s each on 16 vCPUs (AMD EPYC, Intel Xeon).", "a search with the learned potential PET-MAD (23 atoms): 110 s on 32 vCPUs (Intel Xeon).", "PBEsol relaxation in VASP, 11 runs (12 to 23 atoms): 98 to 295 s each on 16 vCPUs (AMD EPYC, Intel Xeon).", "PBEsol forces on displaced atoms in VASP, 12 runs (23 atoms): 603 to 1,400 s each on 16 vCPUs (AMD EPYC, Intel Xeon).", "r²SCAN+rVV10 relaxation in VASP, 3 runs (12 to 23 atoms): 726 to 988 s each on 16 vCPUs (AMD EPYC, Intel Xeon).", "PBEsol permittivity and Born charges by perturbation theory in VASP, 3 runs (23 atoms): 659 to 1,410 s each on 16 vCPUs (AMD EPYC).", "r²SCAN+rVV10 forces on displaced atoms in VASP, 9 runs (23 atoms): 528 to 821 s each on 16 vCPUs (AMD EPYC).", "r²SCAN+rVV10 relaxation under constant forces in VASP, 2 runs (23 atoms): 915 to 1,081 s each on 16 vCPUs (AMD EPYC).", "r²SCAN+rVV10 levels on a fine mesh in VASP (23 atoms): 366 s on 16 vCPUs (AMD EPYC).", "PBEsol relaxation under constant forces in VASP, 2 runs (23 atoms): 191 to 256 s each on 16 vCPUs (AMD EPYC).", "PBEsol levels on a fine mesh in VASP, 3 runs (23 atoms): 138 to 267 s each on 16 vCPUs (AMD EPYC, Intel Xeon).", "LDA relaxation in VASP, 3 runs (12 to 23 atoms): 209 to 507 s each on 16 vCPUs (AMD EPYC, Intel Xeon).", "LDA forces on displaced atoms in VASP, 4 runs (23 atoms): 158 to 824 s each on 16 vCPUs (AMD EPYC).", "LDA permittivity and Born charges by perturbation theory in VASP (23 atoms): 666 s on 16 vCPUs (AMD EPYC).", "LDA relaxation under constant forces in VASP, 2 runs (23 atoms): 163 to 199 s each on 16 vCPUs (AMD EPYC).", "LDA levels on a fine mesh in VASP (23 atoms): 120 s on 16 vCPUs (Intel Xeon).", "HSE06 single point in VASP, 2 runs (23 atoms): 441 to 455 s each on 32 vCPUs (AMD EPYC).", "dielectric-dependent hybrid single point in VASP (23 atoms): 361 s on 32 vCPUs (Intel Xeon)."]}